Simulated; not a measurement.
{"formula": "Hf2IrIn", "space_group": "P4/mmm", "property": "magnetic moments under pressure", "method": {"name": "r²SCAN, from cells of slightly less and more volume with the shape and atoms relaxed, at 0 K", "program": "dft", "known_error": "In our tests of r²SCAN on three strongly magnetic metals, the net moment's fall with pressure was within 12% of the measured one in two of them, but three times too small in YFe₂, and in 29 crystals whose d ln m/d ln V was 1 or more, another meta-GGA found no magnetic order in half, and typically differed by a factor of two in the rest."}, "notes": ["The values leave out spin–orbit coupling."], "caution": "The crystal's structure or ground state is in some doubt; see the notes after the results.", "structure": {"cell": {"a": 3.047, "c": 8.336}, "sites": [["Hf", "2g", 0, 0, 0.2181], ["Ir", "1c", 0.5, 0.5, 0], ["In", "1d", 0.5, 0.5, 0.5]], "relaxed_in": "r²SCAN", "starting_structure": "a calculated one from the Alexandria database"}, "values": {"log_moment_slope_with_log_volume": 3.87, "hydrostatic_bulk_modulus_GPa": 139}, "ground_state": {"method": "r²SCAN", "program": "dft", "energy_above_hull_meV_per_atom": 99, "magnetic_order": "antiferromagnetic"}, "notes_on_the_results": {"notes": ["With 2% less and more volume (steps of 0.02 in ln V), and the shape and atoms relaxed, in the same magnetic order, the pressure changes by +2.91 and −2.64 GPa, which is a bulk modulus of 139 GPa. Each 1% of volume changes a by 0.30% and c by 0.41%.", "The integral of the spin density's size, which is 0.19 μB per atom, changes by −7.42% when squeezed and by +8.06% when stretched, so d ln m/d ln V is 3.87.", "The remaining notes are on the crystal's structure and ground state.", "Only some starts reach its moments, and DFT often gives such a metal moments that the real one lacks, so this one's may not be real."]}, "run_times": {"this_property": ["r²SCAN relaxation in a fixed cell, 7 runs (8 atoms, 576 k-points, spin-polarised): from 16 s to 26 s (both of those: 2 steps) on 16 vCPUs (Intel Xeon), summing to 2.4 min."]}}